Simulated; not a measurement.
{"formula": "Mg2Ir2Al", "space_group": "P4/mbm", "property": "relaxed structure and formation energy", "method": {"name": "r²SCAN", "program": "our DFT code", "known_error": "On alloys and other crystals with few anions or none in our tests, it missed measured formation enthalpies by 0.05 eV per atom and volumes by 1.5% on average. Its competing phases and elements may have used any of our builds. Put on one zero, their energies agreed within 0.13 meV per atom in nine of ten, but about one magnetic run in fifty ended in another state."}, "notes": ["A learned potential took the relaxation's first steps, and DFT finished it. No distortion of lower symmetry was looked for, except any that an order of spins or orbitals brings, so the crystal may be unstable against one.", "The values with spin–orbit coupling rest on a further run, with no atom moved. All the others leave it out. In our tests on six compounds, our DFT code and VASP differed by 0.01 eV per atom on average in the coupling's effect on the formation energy.", "The hull is built from a list of measured and predicted phases of these elements, in the same method. Most of those were relaxed by a learned potential and then loosely by DFT, which in a few left the potential's cell as it was.", "In our tests the cohesive energies of 22 transition metals missed by 0.4 eV per atom on average, and a compound carries its elements' errors in proportion.", "The states at the Fermi level are averaged over about 0.1 eV.", "The formation energy is relative to hcp Mg, fcc Ir and fcc Al.", "Our list of phases has no other structure of this formula, so none was compared."], "structure": {"cell": {"a": 6.306, "c": 4.207}, "sites": [["Mg", "4g", 0.1658, 0.6658, 0], ["Ir", "4h", 0.3604, 0.8604, 0.5], ["Al", "2b", 0, 0, 0.5]], "relaxed_in": "r²SCAN", "before_relaxation": {"source": "a calculated one from the Alexandria database", "space_group": "P4/mbm", "cell": {"a": 6.357, "c": 4.23}, "sites": [["Mg", "4g", 0.1654, 0.6654, 0], ["Ir", "4h", 0.3599, 0.8599, 0.5], ["Al", "2b", 0, 0, 0.5]]}}, "values": {"formation_energy_eV_per_atom": -0.592, "energy_above_hull_meV_per_atom": 84, "cohesive_energy_eV_per_atom": 4.84, "band_gap_eV": 0.0, "states_at_fermi_level_per_eV_per_atom": 0.15, "unenhanced_sommerfeld_coefficient_mJ_per_K2_per_mol_of_atoms": 0.36, "density_g_per_cm3": 9.13, "volume_Å3_per_atom": 16.73, "magnetic_order": "none", "formation_energy_with_spin_orbit_eV_per_atom": -0.567, "band_gap_with_spin_orbit_eV": 0.0, "states_at_fermi_level_with_spin_orbit_per_eV_per_atom": 0.16, "dimensions_of_bonding": 3, "is_polar": false, "nearest_neighbours_Å": {"Ir–Al": 2.44, "Mg–Ir": 2.73}, "neighbours": {"Mg": "6 Ir (2 at 2.73 and 4 at 2.86 Å), 5 Mg (1 at 2.96 and 4 at 3.33 Å) and 4 Al at 3.16 Å", "Ir": "2 Al at 2.44 Å, 1 Ir at 2.49 Å and 6 Mg (2 at 2.73 and 4 at 2.86 Å)", "Al": "4 Ir at 2.44 Å and 8 Mg at 3.16 Å [distorted cuboctahedron]"}, "lowest_mixture_of_other_formulas": [{"formula": "MgIr3Al2", "space_group": "Cmmm", "share_of_atoms": 0.6, "formation_energy_eV_per_atom": -0.892, "structure_is_by_analogy": true}, {"formula": "Mg3Ir", "space_group": "P6_3cm", "share_of_atoms": 0.4, "formation_energy_eV_per_atom": -0.35, "structure_is_from": "the Materials Project"}], "energy_above_that_mixture_meV_per_atom": 84}, "notes_on_the_results": {"notes": ["No lower state came from starting with parallel spins."]}, "run_times": {"relaxation_and_ground_state": ["The learned potential PET-MAD, first guess at the structure, which DFT may not use (10 atoms): 16 s on 4 vCPUs (AMD EPYC).", "Our DFT code, r²SCAN single point, 5 runs (10 atoms): from 7 s (180 k-points, light settings) to 18 s (180 k-points, spin-polarised, light settings) on 4 vCPUs (Intel Xeon), summing to 70 s.", "Our DFT code, r²SCAN relaxation (10 atoms, 216 k-points, 7 steps): 37 s on 4 vCPUs (Intel Xeon).", "Our DFT code, r²SCAN single point with band energies (10 atoms, 300 k-points, bands at 153 k-points): 6 s on 16 vCPUs (AMD EPYC).", "Our DFT code, r²SCAN single point with density of states (10 atoms, 175 k-points, 1,400-point k-mesh for the density of states): 8 s on 16 vCPUs (AMD EPYC).", "Our DFT code, r²SCAN+SOC single point with density of states (10 atoms, 175 k-points, 1,400-point k-mesh for the density of states): 19 s on 16 vCPUs (AMD EPYC).", "Together these used 17 vCPU-minutes."]}}